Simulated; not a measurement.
{"step": "CH3CH2CH2CH3* → CH3CH2CH2CH2* + H*", "face": "tetragonal WSi₂(112)", "about": "Part of a network of reactions for the thermal atomic layer deposition of WSi2 on itself. The slab was cut from the crystal at rev-vdW-DF2's lattice (a = 3.226, c = 7.858 Å), and is 8.4 Å thick, with its lowest 57% of atoms held and Si outermost. In rev-vdW-DF2 it had the lowest surface energy of 19 endings of 9 low-index faces that aren't polar, each in its smallest cell, at chemical potentials midway between those of the film's equilibria with its two neighbouring solids. In rev-vdW-DF2's tests of this slab with Cl, CO and an adatom, a finer k-mesh than the energies' moved an energy of adsorption by up to 0.005 eV (0.3%), a wider cell (where the site was the same) by 0.04 eV (2.4%), and more held layers by 0.09 eV (5.5%), where the percentages are of those energies' mean size. Its outer atoms shift off their symmetric places, in patterns that lie within 0.02 eV a cell of one another. The film is taken to be this form of the crystal, though it may grow in another, or be amorphous.", "method": "Plane-wave PAW DFT in our DFT code. rev-vdW-DF2 made the structures and vibrations, from starts that learned potentials proposed, and r²SCAN+rVV10, optB88-vdW and RPBE are single points on those structures. optB88-vdW is close kin to rev-vdW-DF2, so their agreement shows little, and RPBE has no dispersion, so it binds large fragments too weakly. A star marks what is adsorbed. Each fragment is alone in its cell on a clean face, where a film that grows is crowded and rough. Energies are electronic, with no zero-point energy unless they say so. The slab is W24Si60, with its lowest 48 atoms held, in a cell of 1.24 nm² by 25 Å, with a dipole correction. Its k-mesh is 2×2 shifted for structures and 3×3 for energies, which are extrapolated from a Gaussian smearing of 0.2 eV. Each energy had a search for lower electronic states. rev-vdW-DF2's also tested for a magnet, and the other methods have spin only where it found one. Wavenumbers are with the slab held still, so by the reduced mass the stretch of a bond to one of its atoms is too low, by up to about half where that atom is much the lighter. Reactants and products are each at their lowest found, and apart, from runs that aren't among those timed here. Free molecules and solids were relaxed in rev-vdW-DF2 too, in cells and meshes of their own, and each method has one cutoff for them and the slab. Atoms count as bonded within 1.22 times the sum of their covalent radii plus 0.1 Å, and hollows of different stacking aren't told apart.", "search": "The learned potential PET-MAD began 18 scans and 40 guesses with the bonds half made, and refined the lowest, which it also tried at 24 other places. Another learned potential climbed from 32 copies of the lowest tops. DFT tried 4 of the lowest paths, and a lower one may exist. Moves between sites and conformers are taken to be faster than the step. One calculator jumped between all these structures, which is the likely cause of any warning on its trajectory's energy.", "known_errors": ["Against 15 barriers of small molecules on Ru, Rh, Ir and NiAl, derived from measurements (three are those of functionals that match molecular beams, one of them RPBE), the mean absolute error was 0.41 eV (46% of the mean size) in rev-vdW-DF2, 0.50 (55%) in r²SCAN+rVV10, 0.35 (39%) in optB88-vdW and 0.16 (18%) in RPBE. On average rev-vdW-DF2 put the 7 from the gas 0.56 eV (77%) too low, the 5 splittings on the surface 0.29 eV (31%) too low and the 3 recombinations 0.28 eV (22%) too high. In rev-vdW-DF2, 29 differences between them of over 0.2 eV (0.87 on average) were 58% off, and 86% had the right sign. So rev-vdW-DF2 missed our pass mark (0.2 eV and 25%, with differences under 50% off and 85% right in sign). RPBE met it. Trends between faces are barely tested. No measured case had a halogen, a precursor or a large ligand, or was on Mo or a silicide.", "A random 162 steps were searched again on PET-MAD alone, about three times as hard and from another seed. In rev-vdW-DF2 its top was over 0.1 eV lower (about 14% of a typical barrier) in 24, and that much higher in 11. Only 10 of the lower ones were converged saddles that lead to the products, and those were at most 0.5 eV lower.", "As a test of the program alone, VASP made r²SCAN+rVV10 single points on the same structures for 1099 steps of smaller fragments without spin. Its barriers differed from our DFT code's by a mean 0.004 eV (0.6% of their mean size), and by at most 0.03."], "outcome": "The top is a saddle that was converged on DFT's forces, with a negative curvature along its mode. DFT relaxations from its two sides gave the structures before and after it. Those could stop at 0.05 eV/Å, so either may be a shelf and no true minimum.", "top_above_the_reactants_eV": {"rev-vdW-DF2": 1.33, "r²SCAN+rVV10": 1.3, "optB88-vdW": 1.44, "RPBE": 1.57, "range": "0.27 eV, 19% of their mean size (0.14 eV without RPBE)"}, "top_above_the_free_molecule_eV": {"rev-vdW-DF2": 0.93, "r²SCAN+rVV10": 0.89, "optB88-vdW": 0.95, "RPBE": 1.76, "range": "0.87 eV, 77% of their mean size (0.06 eV without RPBE)", "signs": "agree"}, "reaction_energy_eV": {"rev-vdW-DF2": -0.87, "r²SCAN+rVV10": -1.05, "optB88-vdW": -0.86, "RPBE": -0.68, "range": "0.37 eV, 43% of their mean size (0.19 eV without RPBE)", "signs": "agree"}, "rates": {"about": "By transition-state theory, at kT/h over the highest in free energy of the top and the two sides, with no tunnelling, diffusion or count of equivalent paths. Where two fragments meet, a constant is per site, and is to be multiplied by both coverages. The adsorbate's atoms vibrate harmonically on a rigid slab, with imaginary modes and those under 50 cm⁻¹ raised to that, which understates the entropy of what is loosely bound.", "°C": [200, 300, 400], "forward": {"rev-vdW-DF2_zero_point_change_to_the_top_eV": -0.15, "rev-vdW-DF2_prefactor_over_the_top_at_300_°C_per_s": "2.8e+11", "log10_rate_constant_per_s": {"rev-vdW-DF2": [-1.1, 1.1, 2.7], "r²SCAN+rVV10": [-0.7, 1.4, 2.9], "optB88-vdW": [-2.3, 0.1, 1.8], "RPBE": [-3.6, -1.0, 0.9], "range": [2.9, 2.4, 2.0], "range_without_RPBE": [1.6, 1.3, 1.1]}}, "backward": {"rev-vdW-DF2_zero_point_change_to_the_top_eV": -0.07, "rev-vdW-DF2_prefactor_over_the_top_at_300_°C_per_s": "1.1e+13", "log10_rate_constant_per_s": {"rev-vdW-DF2": [-9.7, -5.7, -2.9], "r²SCAN+rVV10": [-11.3, -7.0, -4.0], "optB88-vdW": [-10.8, -6.6, -3.6], "RPBE": [-10.1, -6.0, -3.2], "range": [1.6, 1.3, 1.1], "range_without_RPBE": [1.6, 1.3, 1.1]}}, "from_the_gas": {"about": "Of an ideal gas that is trapped at every collision, and then either leaves or takes this step, on 15 sites a nm².", "collisions_per_site_and_s_at_10_Pa": [11000.0, 9600.0, 8900.0], "log10_chance_per_collision": {"rev-vdW-DF2": [-12.7, -11.1, -9.9], "r²SCAN+rVV10": [-12.3, -10.7, -9.6], "optB88-vdW": [-13.0, -11.3, -10.1], "RPBE": [-21.6, -18.4, -16.1], "range": [9.3, 7.7, 6.5], "range_without_RPBE": [0.7, 0.6, 0.5]}}}, "in_rev-vdW-DF2": {"apart": {"CH3CH2CH2CH3*": "no bond to the slab", "CH3CH2CH2CH2*": "C to 1 Si", "H*": "H to 1 Si"}, "along_the_path": {"before": {"eV_against_the_top_on_the_structures_mesh": -1.38, "parting_C11–H14_Å": 1.1, "bonded": "no bond to the slab"}, "top": {"eV_against_the_top_on_the_structures_mesh": 0.0, "parting_C11–H14_Å": 1.49, "bonded": "C to 1 Si; H to 1 Si"}, "after": {"eV_against_the_top_on_the_structures_mesh": -1.53, "parting_C11–H14_Å": 3.33, "bonded": "C to 1 Si; H to 1 Si"}}, "at_the_top": {"bonds_to_the_slab_Å": {"C11–Si(s)": [2.15], "H14–Si(s)": [1.73]}, "own_bonds_Å": {"C1–C5": 1.52, "C5–C8": 1.53, "C8–C11": 1.52}, "bader_charge_e": -0.41, "bader_charges_e": {"C1": 0.03, "C5": 0.05, "C8": 0.05, "C11": -0.41}, "work_function_eV": {"clean": 4.63, "with_it": 4.09}, "largest_move_of_a_slab_atom_Å": 0.44, "wavenumbers_cm-1": "1290i 31 58 87 111 128 203 246 257 372 440 666 731 736 845 868 977 1002 1035 1071 1128 1146 1222 1275 1290 1323 1343 1363 1414 1429 1441 1449 1469 2888 2896 2907 2919 2925 2927 2946 2988 3002", "structure_Å": "C1 0.00 0.00 3.33; H2 0.23 -0.17 4.39; H3 -0.59 0.92 3.25; H4 0.95 0.17 2.80; C5 -0.74 -1.19 2.73; H6 -1.71 -1.33 3.24; H7 -0.99 -0.97 1.67; C8 0.06 -2.49 2.79; H9 0.27 -2.74 3.84; H10 1.04 -2.33 2.30; C11 -0.65 -3.66 2.14; H12 -1.64 -3.88 2.59; H13 -0.08 -4.61 2.25; H14 -1.50 -3.12 1.04; Si(s) -0.30 -3.85 0.03"}}, "notes": ["In RPBE the reactant lies above the free molecule at this structure, so that method's rates here mean little.", "No barrier was sought between the gas and its adsorbed state."], "run_times": ["a search for a fragment's poses with the learned potential PET-MAD (98 atoms): 841 s on 16 vCPUs (Intel Xeon).", "a search for a step's saddles with the learned potential PET-MAD (98 atoms): 1,196 s on 16 vCPUs (AMD EPYC).", "rev-vdW-DF2 search for a saddle and its ends in our DFT code, with the learned potential PET-MAD choosing the steps, 2 runs (98 atoms): 676 to 1,111 s each on 16 vCPUs (Intel Xeon).", "rev-vdW-DF2 relaxation of a slab in our DFT code (84 atoms): 26 s on 16 vCPUs (AMD EPYC).", "rev-vdW-DF2 single point on a slab in our DFT code, with a search for lower electronic states, 3 runs (84 to 98 atoms): 16 to 249 s each on 16 vCPUs (AMD EPYC).", "r²SCAN+rVV10 single point on a slab in our DFT code, with a search for lower electronic states, 2 runs (84 to 98 atoms): 82 to 101 s each on 16 vCPUs (AMD EPYC).", "optB88-vdW single point on a slab in our DFT code, with a search for lower electronic states, 2 runs (84 to 98 atoms): 29 to 169 s each on 16 vCPUs (AMD EPYC, Intel Xeon).", "RPBE single point on a slab in our DFT code, with a search for lower electronic states, 2 runs (84 to 98 atoms): 19 to 33 s each on 16 vCPUs (AMD EPYC).", "searches for saddles and their ends with a learned potential, and not DFT (98 atoms): 8 s on one shared H100.", "rev-vdW-DF2 force constants of an adsorbate by finite differences in our DFT code, 3 runs (98 atoms): 335 to 588 s each on 16 vCPUs (AMD EPYC, Intel Xeon)."]}